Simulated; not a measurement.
{"formula": "TlMg2In2Cl7", "space_group": "C2/m", "property": "spin–orbit splittings at the band edges", "method": {"name": "r²SCAN with spin–orbit coupling", "program": "dft", "known_error": "In our tests on 11 semiconductors with no atom heavier than tellurium, r²SCAN's split-off energies were typically 5% under the measured ones (in Carrier and Wei, arXiv:cond-mat/0403409), while its gaps are usually too narrow, and its spin splittings have had only one test against measurement (Sakano et al., arXiv:1205.3005)."}, "notes": ["The bands, and so the gap, were made self-consistent with spin–orbit coupling, with no atom moved.", "The crystal has an inversion, which with time reversal keeps every level twofold, so no band's spins are split.", "Coordinates of k are in the reciprocal axes of the conventional cell.", "The remaining notes are on the crystal's structure and ground state.", "Without spin–orbit coupling, the gap in r²SCAN+rVV10 of a halide of Tl or Pb is typically about 10% too narrow.", "With spin–orbit coupling a gap in r²SCAN+rVV10 is usually too narrow, so it needn't be nearer the real one than the gap without."], "structure": {"cell": {"a": 6.991, "b": 6.967, "c": 12.993, "beta": 100.86}, "sites": [["Tl", "2a", 0, 0, 0], ["Mg", "4i", 0.4289, 0, 0.8037], ["In", "4i", 0.182, 0, 0.3716], ["Cl", "2b", 0, 0.5, 0], ["Cl", "4i", 0.3783, 0, 0.6118], ["Cl", "8j", 0.1855, 0.2519, 0.809]], "relaxed_in": "r²SCAN+rVV10", "starting_structure": "a calculated one from the Alexandria database"}, "values": {"r²SCAN_gap_without_the_coupling_eV": 3.51, "r²SCAN_gap_with_the_coupling_eV": 3.39, "valence_top_at": "zone-boundary point k = (0.5, 0.5, 0)", "conduction_bottom_at": "zone-boundary point k = (0.5, 0.5, −0.5)", "valence_spin_splitting_meV": 0, "valence_spin_splitting_coefficient_α_eV_Å": 0, "conduction_spin_splitting_meV": 0, "conduction_spin_splitting_coefficient_α_eV_Å": 0}, "ground_state": {"method": "r²SCAN+rVV10", "program": "dft", "energy_above_hull_meV_per_atom": 29, "magnetic_order": "none"}, "notes_on_the_results": {"notes": ["Without the coupling, neither edge is a threefold level that lies clear of the other bands, so no split-off energy is given."]}, "run_times": {"this_property": ["r²SCAN single point, 2 runs (12 atoms): 10 s (32 k-points) and 24 s (147 k-points) on 4 vCPUs (Intel Xeon).", "r²SCAN single point with band energies (12 atoms, 32 k-points, bands at 75 k-points): 10 s on 16 vCPUs (Intel Xeon).", "r²SCAN single point with band energies (12 atoms, 32 k-points, bands at 33 k-points): 14 s on 4 vCPUs (Intel Xeon).", "r²SCAN+SOC single point with band energies (12 atoms, 32 k-points, with a search for the band edges over many further k-points): 8 s on 16 vCPUs (AMD EPYC).", "Together these used 8.0 vCPU-minutes."]}}